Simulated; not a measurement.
{"material": "InP₃ on ZnO(10-10)", "family": "contacts to zinc oxide and gallium oxide", "design": {"semiconductor": "ZnO", "face": "(10-10)", "contact": "InP3"}, "name": "InP₃ on ZnO(10-10)", "semiconductor": "ZnO", "semiconductor_face": "(10-10)", "contact": "InP3", "contact_structure": "relaxed from COD 1536650", "contact_space_group": "R-3m", "spin": "none, so any magnetic order is left out", "terminating_element": null, "segregated_element": null, "method": "Periodic cells of alternating semiconductor and contact, each with two interfaces and its own orientation of the contact, which takes the strain. The learned potential PET-MAD chose each cell's endings and arrangement. Our DFT code then relaxed all but the semiconductor's middle in r²SCAN (PAW, 480 eV). A barrier joins r²SCAN's Fermi level to the bulk's HSE06 band edges through the electrostatic potential in that middle, with spin–orbit coupling in the valence edge. It and the interface energy are means of the cell's two interfaces. The interface energy is against the bulk semiconductor and the strained contact, whose strain energy is the learned potential's, at the chemical potentials given, which are in the middle of any range that is left free, and against the pure element for any added atoms. That with no reservoir has each cell at the potentials that favour it least, of those that the two crystals allow. A relaxation has settled once its forces are under 0.12 eV/Å and the next step promises under 0.03 eV, or once they are under 0.35 eV/Å and two steps have gained under 0.03 eV.", "check_against_measurements": {"summary": "This method failed its comparison with measurements on such contacts. Against published electron barriers of 28 contacts on ZnO and β-Ga₂O₃, it was 0.57 eV off (root mean square), and 0.28 eV too low on average. The difference between two contacts was 0.75 eV off, which is worse than the 0.25 eV of predicting none, as it makes barriers vary with the metal far more than measured ones do. Compounds and interface energies are unchecked. That comparison came before the search was made to favour stoichiometric faces, and a rerun of most of its cases was still worse than predicting none. The calculated gaps of ZnO and β-Ga₂O₃ are only 2.50 and 4.19 eV, against a measured 3.35 (as quoted in Allen's thesis, University of Canterbury, 2008) and 4.88 (as quoted by Mock et al., Physical Review B 96, 245205, 2017), so hole barriers are probably too low. So these values are this method's, and aren't known to be a real contact's.", "properties": {}}, "notes": ["with one cell, the barrier is that of the arrangement found, and another search could give a different one", "every interface is clean and at 0 K; the search lets the outer 3 to 4 Å of each crystal mix, which for a reactive metal can take up most or all of the contact, as that may be only 11 Å thick", "the search is short and can miss the lowest arrangement, and the barriers have no image lowering or band bending", "the k-mesh is shifted to leave out the zone's centre, so states at a band's very edge aren't sampled; a negative barrier means that the Fermi level lies in the band, and its size is rough", "VASP supplied the band edges' small steps from the k-mesh to the true extrema, and the spin–orbit shift", "in choosing the cells, any more or less O than a stoichiometric face has was priced at whichever end of the semiconductor's range of chemical potentials favours it least"], "caution": "Some of these results are doubtful; see the notes after them.", "electron_barrier_eV": -0.07, "hole_barrier_eV": 2.56, "hse06_band_gap_eV": 2.5, "interface_energy_J_per_m2": 1.03, "interface_energy_with_no_reservoir_J_per_m2": 1.09, "values_are": "means over the cells", "cells_without_a_result": 0, "barrier_standard_error_eV": 0.29, "barrier_standard_error_is": "from the difference between a cell's two interfaces", "chemical_potentials_against_the_elements_eV": {"Zn": -1.64, "O": -1.64, "In": -0.29, "P": -0.1}, "cells": [{"contact_face": "(21-31)", "contact_strains_percent": [5.3, -6.2], "area_angstrom2": 67.7, "formula": "In11O63P28Zn63", "electron_barrier_eV": -0.07, "hole_barrier_eV": 2.56, "interface_energy_J_per_m2": 1.03, "rough_electron_barriers_at_the_semiconductors_upper_and_lower_faces_from_the_field_in_its_middle_eV": [-0.35, 0.22], "k_mesh": [6, 2, 1], "largest_force_eV_per_angstrom": 0.09, "relaxation_settled": true, "thickest_mixed_layer_angstrom": 1.0, "contact_atoms": 39, "contact_atoms_over_3.6_angstrom_from_the_semiconductors": 23, "structure_from_the_learned_potential": {"lattice_angstrom": [[0.0, 5.226, 0.0], [-12.955, 0.0, 0.0], [1.14, 0.656, 34.611]], "species": ["In", "P", "In", "P", "P", "P", "In", "P", "In", "P", "P", "O", "Zn", "Zn", "O", "O", "O", "Zn", "Zn", "O", "O", "O", "Zn", "Zn", "Zn", "Zn", "O", "Zn", "Zn", "O", "O", "Zn", "O", "O", "Zn", "O", "O", "O", "O", "Zn", "Zn", "Zn", "Zn", "Zn", "O", "Zn", "O", "Zn", "O", "Zn", "O", "Zn", "O", "Zn", "O", "Zn", "O", "Zn", "O", "Zn", "O", "Zn", "O", "Zn", "O", "Zn", "O", "Zn", "O", "Zn", "O", "Zn", "O", "Zn", "O", "Zn", "O", "Zn", "O", "Zn", "O", "Zn", "O", "Zn", "O", "Zn", "O", "Zn", "O", "Zn", "O", "Zn", "O", "Zn", "O", "Zn", "O", "Zn", "O", "Zn", "O", "Zn", "O", "Zn", "O", "Zn", "O", "Zn", "Zn", "Zn", "O", "O", "O", "Zn", "O", "O", "Zn", "Zn", "O", "Zn", "O", "Zn", "O", "Zn", "O", "Zn", "O", "O", "O", "Zn", "Zn", "O", "Zn", "O", "O", "Zn", "P", "Zn", "P", "In", "P", "In", "P", "P", "P", "P", "P", "In", "P", "P", "In", "P", "P", "P", "P", "In", "P", "P", "In", "P", "P", "P", "P", "In", "P"], "cartesian_positions_angstrom": [[-10.547, 3.952, -16.282], [-8.981, 0.169, -13.901], [-9.516, 2.801, -13.494], [-3.444, 4.573, -13.846], [-0.208, 2.255, -12.917], [-6.888, 2.405, -13.152], [-0.901, -0.413, -13.182], [-7.152, 0.263, -12.701], [-4.445, 2.822, -12.326], [-3.414, 0.572, -12.007], [-11.29, 2.203, -11.719], [-11.412, 3.283, -10.472], [-11.332, 0.183, -10.382], [-8.004, 5.178, -10.444], [-4.831, 3.257, -10.267], [-1.68, 3.324, -10.207], [-8.104, 3.248, -10.307], [-4.809, 5.254, -10.189], [-1.75, 5.243, -10.229], [-9.66, 0.573, -9.424], [-6.457, 0.627, -9.361], [-12.986, 0.634, -9.406], [-6.509, 2.617, -9.412], [-9.521, 2.542, -9.301], [-0.171, 2.616, -9.32], [-3.217, 2.659, -9.245], [-3.246, 0.698, -9.121], [-9.702, 5.198, -7.512], [-6.485, 5.216, -7.483], [-9.731, 3.216, -7.505], [-6.485, 3.232, -7.516], [-12.952, 5.222, -7.493], [-12.936, 3.24, -7.49], [-3.247, 3.265, -7.377], [-3.241, 5.232, -7.31], [-8.113, 0.625, -6.564], [-11.319, 0.611, -6.583], [-4.908, 0.634, -6.498], [-1.565, 0.644, -6.51], [-8.084, 2.609, -6.542], [-4.895, 2.61, -6.524], [-11.333, 2.593, -6.536], [-1.604, 2.62, -6.512], [-4.864, -0.004, -4.639], [-4.863, 3.247, -4.661], [-1.614, 0.004, -4.642], [-1.614, 3.255, -4.658], [-11.335, 0.009, -4.681], [-11.335, 3.248, -4.688], [-8.097, 0.01, -4.675], [-8.099, 3.25, -4.689], [-6.478, 2.62, -3.74], [-6.478, 0.64, -3.74], [-3.239, 2.62, -3.74], [-3.239, 0.64, -3.74], [0.0, 2.62, -3.74], [0.0, 0.64, -3.74], [-9.716, 2.62, -3.74], [-9.716, 0.64, -3.74], [-3.239, 0.008, -1.87], [-3.239, 3.253, -1.87], [0.0, 0.008, -1.87], [0.0, 3.253, -1.87], [-9.716, 0.008, -1.87], [-9.716, 3.253, -1.87], [-6.478, 0.008, -1.87], [-6.478, 3.253, -1.87], [-4.858, 2.62, -0.935], [-4.858, 0.64, -0.935], [-1.619, 2.62, -0.935], [-1.619, 0.64, -0.935], [-11.336, 2.62, -0.935], [-11.336, 0.64, -0.935], [-8.097, 2.62, -0.935], [-8.097, 0.64, -0.935], [-1.619, 0.008, 0.935], [-1.619, 3.253, 0.935], [-11.336, 0.008, 0.935], [-11.336, 3.253, 0.935], [-8.097, 0.008, 0.935], [-8.097, 3.253, 0.935], [-4.858, 0.008, 0.935], [-4.858, 3.253, 0.935], [-3.239, 2.62, 1.87], [-3.239, 0.64, 1.87], [0.0, 2.62, 1.87], [0.0, 0.64, 1.87], [-9.716, 2.62, 1.87], [-9.716, 0.64, 1.87], [-6.478, 2.62, 1.87], [-6.478, 0.64, 1.87], [0.0, 0.008, 3.74], [0.0, 3.253, 3.74], [-9.716, 0.008, 3.74], [-9.716, 3.253, 3.74], [-6.478, 0.008, 3.74], [-6.478, 3.253, 3.74], [-3.239, 0.008, 3.74], [-3.239, 3.253, 3.74], [-1.624, 2.626, 4.701], [-1.619, 0.629, 4.746], [-11.341, 2.612, 4.633], [-11.343, 0.631, 4.709], [-8.1, 2.603, 4.586], [-8.107, 0.644, 4.624], [-4.844, 2.606, 4.64], [-4.841, 0.631, 4.67], [-8.159, 5.196, 6.441], [-4.735, 5.201, 6.516], [-11.404, 5.219, 6.56], [-8.162, 3.232, 6.468], [-4.757, 3.221, 6.53], [-11.364, 3.239, 6.53], [-1.645, 5.226, 6.612], [-1.615, 3.23, 6.642], [-6.469, 0.62, 7.194], [-6.47, 2.572, 7.197], [-9.743, 2.542, 7.32], [-9.734, 0.591, 7.458], [-12.94, 2.599, 7.483], [-0.028, 0.629, 7.598], [-3.219, 2.579, 7.603], [-3.223, 0.586, 7.664], [-6.576, 5.173, 8.977], [-6.658, 3.229, 9.022], [-9.659, 0.106, 9.362], [-12.39, 3.422, 9.344], [-9.876, 3.267, 9.403], [-3.422, 3.22, 9.498], [-0.031, 0.196, 9.512], [-3.29, 5.217, 9.594], [-11.246, 1.229, 9.878], [-5.159, 2.562, 10.03], [-5.101, 0.614, 10.118], [-8.005, 0.617, 10.099], [-8.12, 2.563, 10.216], [-11.237, 2.77, 10.201], [-2.585, 2.661, 11.204], [-1.568, 0.565, 11.136], [-6.25, 0.31, 11.924], [-6.815, 3.001, 12.015], [-10.604, 2.965, 12.946], [-3.868, 3.129, 13.212], [-4.157, 0.096, 13.487], [-9.945, 0.364, 12.777], [-8.002, 0.622, 13.842], [-7.849, 2.816, 13.95], [-1.502, 0.378, 13.829], [-2.077, 2.961, 14.467], [-5.02, 0.293, 15.498], [-5.79, 2.91, 15.665], [-11.925, 2.832, 15.418], [-12.368, 0.683, 15.576], [-2.981, 2.778, 16.497], [-3.176, 0.553, 16.716], [-9.825, 0.013, 15.512], [-9.921, 2.778, 16.362], [-13.153, 0.629, 17.656], [-0.594, 3.275, 17.634], [-6.939, 2.854, 18.129], [-7.135, 0.727, 18.602], [-11.322, 2.909, 19.577], [-11.49, 0.79, 19.09], [-4.314, 0.444, 19.098], [-5.096, 3.054, 19.339]]}, "structure_relaxed_in_r2scan": {"lattice_angstrom": [[0.0, 5.226, 0.0], [-12.955, 0.0, 0.0], [0.989, 0.572, 34.611]], "species": ["In", "P", "In", "P", "P", "P", "In", "P", "In", "P", "P", "O", "Zn", "Zn", "O", "O", "O", "Zn", "Zn", "O", "O", "O", "Zn", "Zn", "Zn", "Zn", "O", "Zn", "Zn", "O", "O", "Zn", "O", "O", "Zn", "O", "O", "O", "O", "Zn", "Zn", "Zn", "Zn", "Zn", "O", "Zn", "O", "Zn", "O", "Zn", "O", "Zn", "O", "Zn", "O", "Zn", "O", "Zn", "O", "Zn", "O", "Zn", "O", "Zn", "O", "Zn", "O", "Zn", "O", "Zn", "O", "Zn", "O", "Zn", "O", "Zn", "O", "Zn", "O", "Zn", "O", "Zn", "O", "Zn", "O", "Zn", "O", "Zn", "O", "Zn", "O", "Zn", "O", "Zn", "O", "Zn", "O", "Zn", "O", "Zn", "O", "Zn", "O", "Zn", "O", "Zn", "O", "Zn", "Zn", "Zn", "O", "O", "O", "Zn", "O", "O", "Zn", "Zn", "O", "Zn", "O", "Zn", "O", "Zn", "O", "Zn", "O", "O", "O", "Zn", "Zn", "O", "Zn", "O", "O", "Zn", "P", "Zn", "P", "In", "P", "In", "P", "P", "P", "P", "P", "In", "P", "P", "In", "P", "P", "P", "P", "In", "P", "P", "In", "P", "P", "P", "P", "In", "P"], "cartesian_positions_angstrom": [[-10.652, 3.123, -15.848], [-8.966, 0.254, -14.032], [-9.362, 2.965, -13.336], [-3.353, 4.687, -13.794], [-0.244, 2.06, -12.83], [-6.806, 2.468, -13.164], [-0.78, -0.604, -13.22], [-7.159, 0.323, -12.791], [-4.387, 2.928, -12.293], [-3.412, 0.667, -11.961], [-11.248, 2.182, -11.752], [-11.409, 3.267, -10.497], [-11.334, 0.162, -10.409], [-8.002, 5.226, -10.503], [-4.839, 3.325, -10.234], [-1.694, 3.392, -10.159], [-8.128, 3.3, -10.317], [-4.819, 5.327, -10.18], [-1.782, 5.308, -10.235], [-9.666, 0.592, -9.439], [-6.486, 0.676, -9.37], [-12.978, 0.658, -9.42], [-6.525, 2.666, -9.438], [-9.552, 2.564, -9.336], [-0.171, 2.637, -9.349], [-3.234, 2.71, -9.221], [-3.263, 0.758, -9.074], [-9.702, 5.212, -7.545], [-6.494, 5.243, -7.51], [-9.738, 3.227, -7.516], [-6.494, 3.26, -7.513], [-12.957, 5.238, -7.523], [-12.935, 3.255, -7.496], [-3.253, 3.297, -7.335], [-3.248, 5.259, -7.299], [-8.122, 0.638, -6.564], [-11.32, 0.618, -6.588], [-4.929, 0.656, -6.489], [-1.555, 0.659, -6.502], [-8.093, 2.622, -6.559], [-4.91, 2.628, -6.528], [-11.336, 2.6, -6.549], [-1.6, 2.634, -6.521], [-4.866, -0.002, -4.649], [-4.864, 3.253, -4.648], [-1.612, 0.005, -4.652], [-1.613, 3.257, -4.65], [-11.335, 0.011, -4.699], [-11.335, 3.249, -4.685], [-8.096, 0.013, -4.691], [-8.1, 3.252, -4.687], [-6.478, 2.62, -3.74], [-6.478, 0.64, -3.74], [-3.239, 2.62, -3.74], [-3.239, 0.64, -3.74], [0.0, 2.62, -3.74], [0.0, 0.64, -3.74], [-9.716, 2.62, -3.74], [-9.716, 0.64, -3.74], [-3.239, 0.008, -1.87], [-3.239, 3.253, -1.87], [0.0, 0.008, -1.87], [0.0, 3.253, -1.87], [-9.716, 0.008, -1.87], [-9.716, 3.253, -1.87], [-6.478, 0.008, -1.87], [-6.478, 3.253, -1.87], [-4.858, 2.62, -0.935], [-4.858, 0.64, -0.935], [-1.619, 2.62, -0.935], [-1.619, 0.64, -0.935], [-11.336, 2.62, -0.935], [-11.336, 0.64, -0.935], [-8.097, 2.62, -0.935], [-8.097, 0.64, -0.935], [-1.619, 0.008, 0.935], [-1.619, 3.253, 0.935], [-11.336, 0.008, 0.935], [-11.336, 3.253, 0.935], [-8.097, 0.008, 0.935], [-8.097, 3.253, 0.935], [-4.858, 0.008, 0.935], [-4.858, 3.253, 0.935], [-3.239, 2.62, 1.87], [-3.239, 0.64, 1.87], [0.0, 2.62, 1.87], [0.0, 0.64, 1.87], [-9.716, 2.62, 1.87], [-9.716, 0.64, 1.87], [-6.478, 2.62, 1.87], [-6.478, 0.64, 1.87], [0.0, 0.008, 3.74], [0.0, 3.253, 3.74], [-9.716, 0.008, 3.74], [-9.716, 3.253, 3.74], [-6.478, 0.008, 3.74], [-6.478, 3.253, 3.74], [-3.239, 0.008, 3.74], [-3.239, 3.253, 3.74], [-1.626, 2.628, 4.719], [-1.622, 0.631, 4.736], [-11.339, 2.61, 4.647], [-11.342, 0.63, 4.703], [-8.102, 2.603, 4.607], [-8.107, 0.642, 4.619], [-4.842, 2.606, 4.655], [-4.84, 0.632, 4.661], [-8.153, 5.207, 6.462], [-4.723, 5.211, 6.528], [-11.384, 5.233, 6.584], [-8.166, 3.239, 6.47], [-4.747, 3.233, 6.523], [-11.353, 3.252, 6.518], [-1.655, 5.236, 6.626], [-1.619, 3.238, 6.639], [-6.455, 0.637, 7.175], [-6.464, 2.588, 7.214], [-9.744, 2.562, 7.365], [-9.719, 0.607, 7.47], [-12.934, 2.617, 7.493], [-0.036, 0.648, 7.566], [-3.218, 2.592, 7.636], [-3.226, 0.603, 7.673], [-6.524, 5.206, 8.981], [-6.623, 3.265, 9.014], [-9.661, 0.154, 9.439], [-12.403, 3.482, 9.295], [-9.88, 3.32, 9.38], [-3.432, 3.252, 9.5], [-0.042, 0.234, 9.505], [-3.284, 5.244, 9.653], [-11.273, 1.294, 9.765], [-5.158, 2.594, 10.095], [-5.088, 0.642, 10.152], [-7.967, 0.689, 10.042], [-8.124, 2.624, 10.183], [-11.258, 2.82, 10.164], [-2.562, 2.696, 11.209], [-1.539, 0.602, 11.167], [-6.312, 0.365, 11.971], [-6.839, 3.057, 11.989], [-10.58, 3.164, 13.018], [-3.864, 3.146, 13.205], [-4.145, 0.122, 13.455], [-10.038, 0.516, 12.596], [-8.236, 0.639, 13.813], [-7.876, 2.85, 13.917], [-1.427, 0.398, 13.886], [-2.079, 2.967, 14.47], [-5.07, 0.28, 15.451], [-5.805, 2.892, 15.609], [-11.837, 2.817, 15.424], [-12.081, 0.58, 15.422], [-3.024, 2.739, 16.49], [-3.262, 0.513, 16.704], [-9.275, 0.392, 16.209], [-9.814, 3.0, 16.309], [-13.06, 0.42, 17.433], [-0.662, 3.086, 17.521], [-6.856, 2.817, 18.056], [-7.242, 0.686, 18.44], [-11.885, 2.59, 19.59], [-11.574, 0.511, 19.024], [-4.394, 0.406, 19.093], [-5.09, 3.038, 19.35]]}}], "notes_on_the_results": {"notes": ["at electron barriers under 0.37 eV the Fermi level is inside r²SCAN's own conduction band, whose electrons may hold the barrier up", "the search could add or remove atoms at the chemical potentials given, as if from a reservoir, and the interface energy includes what that gained; had the two crystals been their only source, with pure elements left over, the same cells would give 1.09 J/m², or less if those elements reacted in turn"]}, "run_times": ["structure search with the learned potential PET-MAD (165 atoms): 745 s on 16 vCPUs (AMD EPYC).", "r²SCAN relaxation in our DFT code (165 atoms): 296 s on 16 vCPUs (AMD EPYC).", "r²SCAN single point in our DFT code (165 atoms): 609 s on 16 vCPUs (Intel Xeon)."]}